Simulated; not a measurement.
{"what": "Modifying a surface, as before an etch: added HF, on Si₀.₅Ge₀.₅(100)-(2×1), with one H on each dimer atom", "coverage": "1 HF molecule in the cell, which is 0.8 per nm², or 1/8 for each (1×1) cell of the unreconstructed face", "series": "The coverage changes, through 1, 2, 3, 4 and 6 in the cell.", "method": "Plane-wave PAW DFT in our DFT code, with a smooth cutoff centred on 570 eV, a Γ-centred 3×3 mesh, a dipole correction, and Gaussian smearing of 0.02 eV, extrapolated to zero. Slabs and gases were relaxed in r²SCAN+rVV10. RPBE, rev-vdW-DF2 and HSE06 are single points on the r²SCAN+rVV10 structures and lattice, and of those only rev-vdW-DF2 has dispersion. The cell keeps the untreated lattice, so a modified layer can be strained. Energies have no zero-point, thermal or spin–orbit terms, and none is a barrier. Each slab's energy had a search for lower electronic states, spin-polarised ones included (a lighter one in HSE06). Each gas is the lowest of a few shapes, in each functional's own lowest spin, which needn't be the measured ground state.", "starting_surface": "Ge₂₈H₂₄Si₂₈, over 122.5 Å². The slab was cut from the bulk crystal, with 7 atomic layers and an H-capped back. The lowest 2 layers and their H are held. The alloy is one random arrangement, with each layer half Ge and every dimer Si–Ge, whereas Ge gathers at a real face.", "search": "Basin hopping with short anneals, on the learned potentials PET-MAD-XS and PET-MAD-S (1.6), which have no spin, tried 4,429 structures, with the added atoms on the surface, in its bonds and beneath it. The lowest structures with other added elements were also tried here, first on a learned potential. The surface's own atoms could move, but none was added or lost. A structure didn't count if a molecule had come off (but for a hydride that hydrogen bonds hold), if two like added atoms had bonded, if one lay among the held atoms, or if it stood over 6 Å above the starting top. In a rebuilt layer Si and Ge could change places, so its mean, and its step from a plain overlayer, can include that gain. DFT calculated 15 of them and relaxed 8, with PET-MAD-S choosing the optimiser's steps. The lowest in this cell needn't be the real surface's form, nor one that it can reach.", "known_errors": "This kind's check against measurements passed for structures, and missed for energies and levels. In r²SCAN+rVV10, 25 bond lengths of adatoms on metals, Si and Ge were off by a mean 1.3% (0.03 Å), and the commonest site was right in all 30 layers, though for I on Ni(100) the lowest structure was a rebuilt one, and not the measured overlayer. It overbound H, O, Cl and I on metals by a mean 12% of the bond to the free atom (0.41 eV in 14 cases, against a mark of 8%), and by 28% in the four with a halogen. On those 14, rev-vdW-DF2 erred by 12% and RPBE by 5%. They take the lowest calculated coverage, which can be below the measured one. In r²SCAN+rVV10, eight changes of a work function, ionisation energy or electron affinity were off by a mean 38% (0.51 eV, against a mark of 25%), and 11 of 12 measured signs were right. The largest error was 87% (2.6 eV), for O on diamond, where the search found a rebuilt layer that the real surface needn't have. No binding energy was checked on a semiconductor. Against nine measured enthalpies of reactions among main-group gases, the bare electronic energies were off by a mean 2% (0.16 eV) in r²SCAN+rVV10, 8% in RPBE, 5% in rev-vdW-DF2 and 2% in HSE06. Against four of tungsten's fluorides, which also lack spin–orbit coupling, r²SCAN+rVV10 overbound by a mean 7% (0.9 eV). Removal energies haven't been checked against measurements, and aren't etch rates. They can jump by several eV between coverages, with how well the hole heals. Of about 1,600 whose remaining atoms another calculation also reached, a fifth were over 10% lower with the rest in its lowest known form. RPBE's removal energies can be far below the others'. In one test each on Si, TiN and HfO₂, relaxing the slabs in RPBE at its own volume raised them by 1, 5 and 19% (up to 0.65 eV), which closed under a fifth of that difference. A second search, twice as hard and from another seed, ended over 0.05 eV a cell above or below the first in 3 of 78 plain overlayers, and in 33 of 76 rebuilt layers. Those 33 differed by a median 3% of the mean reaction energy (0.04 eV), and four by over 10%. On the same structures and one k-point, VASP differed from our DFT code by a mean 0.7% in both 173 reaction energies (0.01 eV) and 100 removal energies (0.03 eV). Lower structures can still have been missed. A rebuilt layer's shift of levels depends on the structure that its search ended in, which all the methods share. In 76 such layers a second search moved it by a mean 22% (0.24 eV) in r²SCAN+rVV10, and by up to 2 eV, with a change of sign. It moved 78 plain overlayers' shifts by a mean 4%, and seven of those by 0.05 to 0.5 eV.", "lowest_structure_in_r²SCAN+rVV10": "Back bonds broken in the cell: 1. Added atoms that lie beneath a neighbour: 0. Still whole: 0 of the 1 HF.", "reaction_energies_eV (negative is downhill)": [{"reaction": "HF(g) → HF(surface, split or whole)", "mean_from_the_starting_surface": {"r²SCAN+rVV10": -1.21, "RPBE": -0.68, "rev-vdW-DF2": -1.08, "HSE06": -0.9}, "methods_on_its_sign": "they agree"}], "taking_off_an_atom": {"about": "The energy to take one atom of the surface into the gas, alone or with ligands from within 5 Å. PET-MAD-S ranked up to 12 unlike atoms that have enough within that reach, mostly with only their own and the nearest others, and DFT relaxed what the easiest of those left behind. That had no further search, so each value is an upper bound on its reaction's energy in this cell. A lone atom was taken from a modified site. Bonds and moves are net changes, since a like atom can drop into the hole. Only these products were tried.", "from_this_surface": [{"leaves_as": "SiHF(g)", "its_unpaired_electrons_in_r²SCAN+rVV10": 0, "energy_eV": {"r²SCAN+rVV10": 4.42, "RPBE": 3.23, "rev-vdW-DF2": 3.78, "HSE06": 4.12}, "methods_on_the_sign": "they agree", "bonds_cut": {"Si–Si": 2}, "its_ligands": "It had 2 of its 2 ligands already.", "atoms_tried": 4, "largest_move_of_the_rest_Å": 0.48}, {"leaves_as": "GeH₂(g)", "its_unpaired_electrons_in_r²SCAN+rVV10": 0, "energy_eV": {"r²SCAN+rVV10": 4.14, "RPBE": 2.87, "rev-vdW-DF2": 3.5, "HSE06": 3.86}, "methods_on_the_sign": "they agree", "bonds_cut": {"Ge–Si": 1, "Ge–Ge": 1}, "its_ligands": "It had 2 of its 2 ligands already.", "atoms_tried": 10, "largest_move_of_the_rest_Å": 0.38}], "from_the_starting_surface": [{"leaves_as": "SiH(g)", "its_unpaired_electrons_in_r²SCAN+rVV10": 1, "energy_eV": {"r²SCAN+rVV10": 6.18, "RPBE": 5.19, "rev-vdW-DF2": 5.57, "HSE06": 5.98}, "methods_on_the_sign": "they agree", "bonds_cut": {"Ge–Si": 2, "Si–Si": 1, "Si–H": 1, "Ge–H": 1}, "net_bonds_gained_by_the_rest": {"Si–H": 1}, "its_ligands": "It had 1 of its 1 ligand, but by the net change it left 1 of those behind, and took 1 from other atoms.", "atoms_tried": 10, "largest_move_of_the_rest_Å": 1.93}, {"leaves_as": "GeH(g)", "its_unpaired_electrons_in_r²SCAN+rVV10": 1, "energy_eV": {"r²SCAN+rVV10": 5.93, "RPBE": 4.78, "rev-vdW-DF2": 5.34, "HSE06": 5.79}, "methods_on_the_sign": "they agree", "bonds_cut": {"Ge–Ge": 2, "Ge–Si": 1}, "its_ligands": "It had 1 of its 1 ligand already.", "atoms_tried": 10, "largest_move_of_the_rest_Å": 1.14, "with_the_rest_in_its_lowest_known_form": {"about": "Another calculation reached a lower structure of the remaining atoms, from another starting surface on the same held atoms. Getting there from this one may take several hops, which weren't calculated.", "energy_eV": {"r²SCAN+rVV10": 5.74, "RPBE": 4.57, "rev-vdW-DF2": 5.11, "HSE06": 5.59}}}]}, "the_modified_layer": {"about": "All in r²SCAN+rVV10, as means over each group. For the surface's own atoms, two numbers are the values before and after the modification. Bonds are judged by distance. A back bond joins two of the starting surface's atoms, other than H and terminal groups, and counts as broken once it's 25% longer or another atom has gone into it. ICOHP (more negative for a stronger covalent bond, and not a bond energy) and the bond order ICOBI come from our DFT code's own, still provisional projection, and compare only between bonds of the same elements. Bader's charges are left out where their basins are in doubt. Löwdin's depend on the projection, and show only trends.", "added_atoms": [{"atoms": "1 F, bonded to 1 Si", "height_over_those_Å": 0.68, "Bader_charge_e": -0.89, "Löwdin_charge_e": -0.49, "F–Si": {"length_Å": 1.619, "ICOHP_eV": -7.8, "ICOBI": 0.64}}, {"atoms": "1 H, bonded to 1 Ge", "height_over_those_Å": 0.57, "Bader_charge_e": -0.32, "Löwdin_charge_e": -0.04, "H–Ge": {"length_Å": 1.537, "ICOHP_eV": -5.95, "ICOBI": 0.94}}], "lowest_and_highest_added_atom_over_the_starting_top_Å": [-0.8, -0.77], "mean_distance_to_the_nearest_like_added_atom_Å": {"H": 11.07, "F": 11.07}, "the_surface's_atoms": [{"atoms": "1 Ge, bonded to 1 H of the added atoms", "rise_Å": 0.11, "Bader_charge_e": [0.14, 0.51], "change_of_Löwdin_charge_e": 0.09, "back_bonds_an_atom": {"before": 3.0, "kept": 2.0, "broken": 1.0}, "kept_back_bonds": {"to": "Ge, Si", "length_Å": [2.421, 2.408], "ICOHP_eV": [-5.27, -5.34], "ICOBI": [0.916, 0.929]}}, {"atoms": "1 Si, bonded to 1 F of the added atoms", "rise_Å": 0.08, "Bader_charge_e": [0.76, 1.49], "change_of_Löwdin_charge_e": 0.63, "back_bonds_an_atom": {"before": 3.0, "kept": 2.0, "broken": 1.0}, "kept_back_bonds": {"to": "Si", "length_Å": [2.356, 2.351], "ICOHP_eV": [-5.54, -5.69], "ICOBI": [0.94, 0.914]}}], "broken_back_bonds_in_the_cell": 1}, "levels_eV": {"about": "The edges are the highest filled and lowest empty levels on the mesh, from the vacuum over the top face. The whole slab's are often states of its untreated back, so the upper half's take only levels with a third or more of their weight above about the starting slab's middle, and can jump by 1 eV or more as a level crosses that share. They are a thin slab's, which may be surface states, and aren't the bulk's ionisation energy or electron affinity.", "edges": {"r²SCAN+rVV10": {"before": {"whole_slab": [-5.04, -3.58], "upper_half": [-5.04, -3.58]}, "after": {"whole_slab": [-5.12, -3.62], "upper_half": [-5.12, -3.62]}}, "HSE06": {"before": {"whole_slab": [-5.24, -3.4], "upper_half": [-5.24, -3.4]}, "after": {"whole_slab": [-5.33, -3.44], "upper_half": [-5.33, -3.44]}}}, "rise_of_the_vacuum_level_over_the_held_atoms'_potential": {"r²SCAN+rVV10": 0.07, "RPBE": 0.06, "rev-vdW-DF2": 0.07, "HSE06": 0.08}}, "other_structures": {"others_that_r²SCAN+rVV10_relaxed_to_within_0.01_to_0.2_eV_a_cell": 3, "some_with_other_sites_or_bonds (which needn't be the next lowest)": [{"r²SCAN+rVV10_energy_above_this_one_eV_a_cell": 0.03, "added_atoms": "1 F bonded to 1 Si; 1 H bonded to 1 Si. Broken bonds of the surface's own: 1."}]}, "structure": {"about": "Relaxed in r²SCAN+rVV10, in Cartesian Å, and without its 56 deepest atoms.", "cell": [[11.067, 0.0, 0.0], [0.0, 11.067, 0.0], [0.0, 0.0, 30.0]], "added": ["F 10.01 1.13 11.83", "H 3.93 7.23 11.80"], "others": ["H 8.15 3.01 12.61", "H 2.84 2.53 12.58", "H 8.37 8.15 12.55", "H 10.86 5.66 12.53", "H 5.35 0.06 12.50", "H 5.72 5.49 12.49", "H 2.25 8.93 12.43", "H 0.68 10.49 12.28", "Ge 2.91 8.23 11.23", "Ge 7.77 3.33 11.16", "Si 11.03 0.07 11.15", "Ge 3.26 2.18 11.14", "Si 10.53 6.05 11.13", "Ge 8.79 7.78 11.12", "Si 5.00 0.46 11.11", "Si 6.06 5.08 11.10", "Ge 4.22 4.08 9.93", "Ge 6.83 1.45 9.93", "Ge 1.32 6.95 9.93", "Si 9.73 9.63 9.90", "Ge 9.63 4.24 9.85", "Si 4.13 9.74 9.84", "Si 6.99 6.84 9.83", "Si 1.43 1.33 9.82"]}, "run_times": ["r²SCAN+rVV10 relaxation of the starting surface in our DFT code, with other functionals' single points (80 atoms): 508 s on 16 vCPUs (AMD EPYC).", "r²SCAN+rVV10 relaxations of a gas in our DFT code, with other functionals' single points, 5 runs (2 to 3 atoms): 498 to 1,851 s each on 8 vCPUs (AMD EPYC).", "relaxations with the treatment undone, on the learned potential PET-MAD-S (1.6): 22 s on 16 vCPUs (AMD EPYC 9755).", "r²SCAN+rVV10 relaxations of the surfaces that products leave behind, in our DFT code, with other functionals' single points, 3 runs (78 to 79 atoms): 1,415 to 5,459 s each on 16 vCPUs (AMD EPYC, Intel Xeon).", "HSE06 single points in our DFT code, from r²SCAN+rVV10's states, 2 runs (80 to 82 atoms): 85 to 94 s each on one H200.", "HSE06 single points in our DFT code, from r²SCAN+rVV10's states (78 atoms): 52 s on one H100.", "basin hopping on the learned potentials PET-MAD-XS and PET-MAD-S (1.6), 2 runs (82 atoms): 888 to 927 s each on 16 vCPUs (AMD EPYC).", "r²SCAN+rVV10 relaxations of a coverage's candidates in our DFT code, with other functionals' single points (82 atoms): 2,275 s on 16 vCPUs (AMD EPYC).", "relaxations with a learned potential, and not DFT (82 atoms): 1 s on one shared H100.", "a look for atoms to remove, on the learned potential PET-MAD-S (1.6): 84 s on 16 vCPUs (Intel Xeon)."]}